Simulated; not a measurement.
{"formula": "La3YO6", "space_group": "R-3", "property": "point defect", "of": {"defect": "La on Y's site", "site": ["Y", "3b", 0, 0, 0.5]}, "method": {"name": "DD-RSH-CAM supercell at one k-point, with the atoms held where r²SCAN left them after a search in PBEsol, and corrected for its size", "program": "VASP 6.6.1, with our DFT code for the band gap and the permittivities, and pydefect 0.10.1 for the correction", "known_error": "This sort of defect wasn't checked systematically, but donors' levels deeper than 0.1 eV were 0.4 eV from measured ones on average, and anion vacancies' 0.2 eV."}, "notes": ["Where La has a partly filled d or f shell, its levels are less sure, since its structures and spins come from semilocal functionals, and a hybrid too can misplace such a shell. Much of the conduction-band bottom lies on La, whose 4f levels r²SCAN misplaces, so the defect's levels are less sure than usual.", "In our tests on nine oxides of Zn, Cd or main-group metals, DD-RSH-CAM's gap was always wider than the measured one, by 0.7 eV on average. So this gap may be too wide, and levels may lie nearer one edge or both than is given.", "The remaining notes are on the crystal's structure and ground state.", "The gap in r²SCAN is typically 20 to 30% too narrow, by our tests."], "caution": "Some of these results are doubtful; see the notes after them.", "values": {"host_band_gap_eV": 6.7, "stable_charges": null, "transition_levels": [{"charges": "+2/0", "above_valence_band_eV": null, "below_conduction_band_eV": null}, {"charges": "0/-1", "above_valence_band_eV": 5.99, "below_conduction_band_eV": 0.71}, {"charges": "-1/-2", "above_valence_band_eV": 6.37, "below_conduction_band_eV": 0.33}]}, "structure": {"cell": {"a": 10.145, "c": 11.787}, "sites": [["La", "18f", 0.0384, 0.2661, 0.2089], ["Y", "3a", 0, 0, 0], ["Y", "3b", 0, 0, 0.5], ["O", "18f", 0.0274, 0.1845, 0.8776], ["O", "18f", 0.0303, 0.2121, 0.4056]], "relaxed_in": "r²SCAN", "starting_structure": "a calculated one from the Alexandria database"}, "ground_state": {"method": "r²SCAN", "program": "our DFT code", "energy_above_hull_meV_per_atom": 4, "magnetic_order": "none"}, "notes_on_the_results": {"notes": ["Charges from +2 to −2 were calculated, in a supercell of 60 atoms whose images lie 10.1 Å apart. There, at one mean-value k-point, away from Γ, VASP relaxed 18 defect structures with PBEsol, and then, with r²SCAN, the best at each charge that the defect held. A relaxation stops, often at its first step in the second functional, once it is predicted to gain under 4 meV more in the first or 8 meV in the second, and that gain is counted. One that runs out of steps may have up to 50 meV left. The size correction (after Kumagai and Oba) uses a static permittivity of 14.9 to 16.6 by axis. Of two sites it is on the one that is lowest at a charge of 0, by 0.41 eV in PBEsol. Its other charges were started only there, and on another site its levels may differ.", "VASP then ran DD-RSH-CAM on five of the defect's structures and on the perfect cell, with the atoms held. Those are the states that were stable in r²SCAN or might become so, with any other spin that lay lowest in PBEsol but that neither of the two could hold, and the hybrid hasn't tested any other charge. The valence-band top is the perfect cell's highest level, moved by r²SCAN's step from its k-point to the true top, and the gap of 6.7 eV is DD-RSH-CAM's by our DFT code. DD-RSH-CAM's share of exact exchange falls from 100% at short range to 25% at long range, which is the inverse of the crystal's electronic permittivity, and is half way between at 0.4 Å.", "The study in r²SCAN has these doubts. A hole traps itself beside it by 0.45 eV, and in the perfect crystal by 0.47 eV, so the defect hardly binds it, and the energy and levels at a charge of +1 aren't counted. The hybrid ran only on its structures, so a level beside a charge of +1 isn't settled here either.", "As the Fermi level rises through the gap, the defect's charge seems to go from +2 to 0, then −1, then −2. (+2/0) isn't settled, and came out 1.12 eV above the valence-band top and 5.58 eV below the conduction-band bottom. It takes more than one electron at once, but there the charge +1 lies 0.04 eV higher, so near that a negative U isn't shown. (0/−1) lies 5.99 eV above the valence-band top and 0.71 eV below the conduction-band bottom. (−1/−2) lies 6.37 eV above the valence-band top and 0.33 eV below the conduction-band bottom.", "Counting from the valence-band top, the study from r²SCAN's energies, in HSE06's gap of 5.4 eV, has (+1/0) at 0.45 eV; (0/−1) at 4.94 eV; (−1/−2) at 5.34 eV. That puts (+1/0) 4.93 eV, (0/−1) 0.44 eV and (−1/−2) 0.05 eV below HSE06's conduction-band bottom. That study's energy at a charge of +1 isn't plain r²SCAN's, whose self-interaction tends to spread a carrier. The trapped hole's energy is taken from its orbital, as calculated in the same structure without that carrier. Not all of that study's levels are settled.", "At a charge of 0, it has 6 O at 2.41 Å, where Y had 6 O at 2.30 Å. At a charge of −1, with one unpaired electron and 71% of the atoms' spin on four La, it has 6 O at 2.43 to 2.48 Å, where Y had 6 O at 2.30 Å. At a charge of −2, with two unpaired electrons and 53% of the atoms' spin on five La, it has 6 O at 2.48 Å, where Y had 6 O at 2.30 Å. At a charge of +2, it has 6 O at 2.29 to 2.43 Å, where Y had 6 O at 2.30 Å, and lies 0.3 Å off the site, and one O atom has moved 1.0 Å off its site, and two O have formed a bond of 1.53 Å.", "At a charge of +2, DD-RSH-CAM leaves a force of 1.3 eV/Å, net of any in the perfect cell, on an atom, so that state might gain up to some tenths of an eV by relaxing. With self-interaction taken out, the study in r²SCAN traps a hole 0.45 eV from the valence-band top, at a charge of +1. Methods can differ by half an eV or more on such a carrier, even on one structure.", "Each charge's spin was chosen at a k-point that splits degenerate levels, and in PBEsol unless another came close there, so a higher one may be the true one. An electron that might trap itself beside it wasn't sought. This La has its usual valence at a charge of 0, so at −2 the last electrons may be trapped on the host's atoms beside it. This La has no valence electron left to give once the defect's charge is 0, so at +2 the further holes are on the host's atoms. Only the nearest neighbours are listed, so longer bonds may be left out.", "In r²SCAN another spin lay about as low at a charge of −2. The hybrid may not have been run with that spin, so such a charge may be more stable than it seems here.", "The remaining notes are on the crystal's structure and ground state.", "Learned potentials relaxed some other structures of this formula and put them higher, and DFT didn't calculate them, so one may still be lower."]}, "run_times": {"this_property": ["Our DFT code, r²SCAN DFPT permittivity and Born charges with their ground state (20 atoms, 32 k-points, further k-points of its own for the field's response): 14 s on 16 vCPUs (AMD EPYC).", "Our DFT code, RPA@r²SCAN dielectric matrix at one q-point with its ground state (20 atoms, 4 k-points, 1,461 empty bands, 150 eV screening cutoff): 40 s on 16 vCPUs (Intel Xeon).", "Our DFT code, DD-RSH-CAM single point (20 atoms, 3×3×3 k-mesh): 41 s on 16 vCPUs (AMD EPYC).", "Our DFT code, DD-RSH-CAM's screened stand-in single point with band energies (20 atoms, 3×3×3 k-mesh, bands at 1 k-point): 72 s on 16 vCPUs (AMD EPYC).", "Our DFT code, r²SCAN single point (20 atoms, 32 k-points): 11 s on 4 vCPUs (Intel Xeon 6975P-C).", "Our DFT code, HSE06 single point with band energies (20 atoms, 3×3×3 k-mesh, bands at 1 k-point): 72 s on 16 vCPUs (AMD EPYC).", "Our DFT code, r²SCAN single point with band energies (20 atoms, 54 k-points, bands at 4 k-points): 6 s on 16 vCPUs (AMD EPYC).", "Our DFT code, r²SCAN DFPT Γ-point phonons, permittivity and Born charges with their ground state (20 atoms, 32 k-points, further k-points of its own for the field's response): 32 s on 16 vCPUs (AMD EPYC).", "pydefect, finite-size charge corrections, 25 runs: 2 to 5 s each on 4 vCPUs (AMD EPYC), summing to 63 s.", "Its runs, timed or not, include those on the perfect crystal, and the semilocal search for the defect's structures."]}}